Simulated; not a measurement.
{"formula": "Cs2Rb2P2O7", "space_group": "C2/m", "property": "band gap", "method": {"name": "HSE06, without phonons or spin–orbit coupling, but for the values that name the coupling", "program": "dft"}, "caution": "The crystal's structure or ground state is in some doubt; see the notes after the results.", "values": {"band_gap_eV": 6.18, "gap_type": "direct", "valence_top_at": "Γ", "conduction_bottom_at": "Γ", "least_direct_gap_eV": 6.18, "band_gap_with_spin_orbit_eV": 6.18}, "structure": {"cell": {"a": 10.404, "b": 6.699, "c": 7.393, "beta": 105.57}, "sites": [["Cs", "2a", 0, 0, 0], ["Cs", "2c", 0, 0, 0.5], ["Rb", "4i", 0.3282, 0, 0.2992], ["P", "4i", 0.3753, 0, 0.8085], ["O", "2b", 0, 0.5, 0], ["O", "4i", 0.249, 0, 0.8732], ["O", "8j", 0.1057, 0.3123, 0.2986]], "relaxed_in": "r²SCAN", "starting_structure": "a calculated one from the Open Quantum Materials Database"}, "ground_state": {"method": "r²SCAN", "program": "dft", "energy_above_hull_meV_per_atom": 20, "band_gap_eV": 5.2, "magnetic_order": "none"}, "notes_on_the_results": {"notes": ["Spin–orbit coupling doesn't change the gap in r²SCAN on this structure, and so is taken not to change HSE06's.", "The remaining notes are on the crystal's structure and ground state.", "Another structure of this formula, one from OQMD in space group C2/m too but with its atoms arranged differently, lies 19 meV per atom below the crystal."], "on_the_method": {"known_error": "In our tests on 19 crystals other than halides to which it gave over 6 eV, HSE06 missed the measured gap, mostly an edge of absorption, by 0.65 eV on average, and was usually too narrow."}}, "run_times": {"this_property": ["HSE06 single point with band energies (13 atoms, 3×3×3 k-mesh, bands at 6 k-points): 22 s on 16 vCPUs (Intel Xeon).", "r²SCAN+SOC single point with band energies (13 atoms, 36 k-points, with a search for the band edges over many further k-points): 60 s on 16 vCPUs (Intel Xeon).", "Together these used 22 vCPU-minutes.", "Of these, the runs added for a study of the band edges with spin–orbit coupling (methods run: r²SCAN+SOC) used 16 vCPU-minutes.", "A calculation may also rest on runs that weren't added for it."]}}